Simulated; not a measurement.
{"formula": "K4Na2Si6O15", "space_group": "C2/c", "property": "band gap under pressure", "method": {"name": "r²SCAN, from cells of slightly less and more volume with the shape and atoms relaxed, at 0 K", "program": "dft", "known_error": "In our tests of r²SCAN on nine mostly stiff crystals without moments, the gap's dE/d ln V was on average 1.0 eV from the measured one and its dE/dP 7 meV per GPa, though a soft crystal's error per GPa can be many times that."}, "notes": ["The remaining notes are on the crystal's structure and ground state.", "The gap in r²SCAN is typically 20 to 30% too narrow, by our tests."], "caution": "Some of these results are doubtful; see the notes after them.", "structure": {"cell": {"a": 19.759, "b": 7.329, "c": 12.685, "beta": 117.91}, "sites": [["K", "8f", 0.0634, 0.1257, 0.1686], ["K", "8f", 0.2479, 0.3167, 0.1634], ["Na", "8f", 0.0813, 0.4121, 0.5904], ["Si", "8f", 0.0665, 0.2463, 0.887], ["Si", "8f", 0.1507, 0.1076, 0.5007], ["Si", "8f", 0.1746, 0.4531, 0.3856], ["O", "4e", 0, 0.7249, 0.25], ["O", "8f", 0.0422, 0.3157, 0.9815], ["O", "8f", 0.0867, 0.0254, 0.8961], ["O", "8f", 0.1321, 0.3089, 0.435], ["O", "8f", 0.1441, 0.1144, 0.6194], ["O", "8f", 0.1457, 0.3434, 0.9021], ["O", "8f", 0.1596, 0.4164, 0.2545], ["O", "8f", 0.234, 0.04, 0.5144]], "relaxed_in": "r²SCAN", "starting_structure": "a measured one from the Crystallography Open Database"}, "values": {"gap_slope_with_pressure_meV_per_GPa": 92.5, "gap_slope_with_log_volume_eV": -3.99, "least_direct_gap_slope_with_log_volume_eV": -4.19, "hydrostatic_bulk_modulus_GPa": 43.2}, "ground_state": {"method": "r²SCAN", "program": "dft", "energy_above_hull_meV_per_atom": 4, "band_gap_eV": 4.9, "magnetic_order": "none"}, "notes_on_the_results": {"notes": ["With 2% less and more volume (steps of 0.02 in ln V), and the shape and atoms relaxed, the pressure changes by +0.90 and −0.82 GPa, which is a bulk modulus of 43.2 GPa. Each 1% of volume changes a by 0.43%, b by 0.19% and c by 0.40%, and the angles too.", "The r²SCAN gap changes by +81 meV when squeezed and by −79 meV when stretched, so dE/d ln V is −3.99 eV and dE/dP is 92.5 meV per GPa.", "The least direct gap changes by +85 meV when squeezed and by −83 meV when stretched, so its dE/d ln V is −4.19 eV and its dE/dP is 97.1 meV per GPa.", "Its elastic constants didn't settle whether the structure is mechanically stable, and these results are for it with its symmetry kept."]}, "run_times": {"this_property": ["r²SCAN relaxation in a fixed cell, 9 runs (54 atoms, 60 k-points): from 31 s (4 steps) to 2.5 min (7 steps) on 16 vCPUs, summing to 11 min.", "r²SCAN single point with band energies, 3 runs (54 atoms): from 16 s to 32 s (both of those: 16 k-points, bands at 26 k-points) on 16 vCPUs, summing to 67 s.", "Together these used 3.1 vCPU-hours."]}}